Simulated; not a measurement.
{"formula": "KP15", "space_group": "P-1", "property": "effective masses", "method": {"name": "r²SCAN+rVV10 without spin–orbit coupling or phonons, as the bare bands' conductivity masses, averaged over each edge's carriers at 300 K", "program": "The DFT code and BoltzTraP2 26.3.1", "known_error": "We have no test on bands as narrow as its holes', whose masses depend strongly on the functional, and whose real carriers often hop as small polarons, while in our tests the electrons' masses of 12 semiconductors were 8% off HSE06's."}, "notes": ["A carrier's mass is the harmonic mean over directions.", "The distance to the next band is the least at one k-point, among the states within 0.1 eV of the edge.", "The calculated cell is nearly 3 copies of a smaller one. That folds the bands, so the next band can be the same one, brought from another wavevector.", "The remaining notes are on the crystal's structure and ground state.", "The gap in r²SCAN+rVV10 is typically 20 to 30% too narrow, by our tests."], "values": {"electron_mass_mₑ": 1.0, "electron_masses_by_direction_mₑ": {"at 20° from [1−10]": 0.61, "at 20° from [111]": 1.3, "at 15° from [11−1]": 1.9}, "electron_mass_within_layers_mₑ": 0.9, "electron_density_of_states_mass_mₑ": 1.1, "effective_density_of_conduction_states_at_300_K_per_cm3": 3e+19, "distance_to_the_next_conduction_band_eV": 0.15, "hole_mass_mₑ": 3.5, "hole_masses_by_direction_mₑ": {"at 7° from [1−10]": 1.7, "at 11° from [111]": 5.4, "at 13° from [10−1]": 11}, "hole_mass_within_layers_mₑ": 2.7, "hole_density_of_states_mass_mₑ": 4.8, "effective_density_of_valence_states_at_300_K_per_cm3": 2.6e+20, "distance_to_the_next_valence_band_eV": 0.05}, "structure": {"cell": {"a": 7.182, "b": 9.184, "c": 11.956, "alpha": 89.48, "beta": 78.31, "gamma": 71.67}, "sites": [["K", "2i", 0.216, 0.2902, 0.4974], ["P", "2i", 0.0113, 0.1569, 0.0899], ["P", "2i", 0.021, 0.0688, 0.6765], ["P", "2i", 0.0281, 0.6052, 0.8499], ["P", "2i", 0.1078, 0.7337, 0.1978], ["P", "2i", 0.1156, 0.5998, 0.6663], ["P", "2i", 0.2106, 0.9141, 0.778], ["P", "2i", 0.2489, 0.0053, 0.3169], ["P", "2i", 0.2854, 0.6208, 0.3227], ["P", "2i", 0.3044, 0.0405, 0.1299], ["P", "2i", 0.3131, 0.5155, 0.9113], ["P", "2i", 0.3361, 0.8091, 0.0646], ["P", "2i", 0.3432, 0.7069, 0.6578], ["P", "2i", 0.386, 0.2695, 0.8702], ["P", "2i", 0.4681, 0.4094, 0.2199], ["P", "2i", 0.483, 0.7685, 0.3167]], "relaxed_in": "r²SCAN+rVV10", "starting_structure": "a calculated one from the Materials Project"}, "ground_state": {"method": "r²SCAN+rVV10", "program": "dft", "energy_above_hull_meV_per_atom": 0, "magnetic_order": "none"}, "notes_on_the_results": {"notes": ["The interpolation failed our checks on a uniform k-mesh of 90 points, so these masses are from one of 224, with any finer points near the band edges."]}, "run_times": {"this_property": ["r²SCAN+rVV10 single point with band energies, 14 runs (32 atoms, 18 k-points): from 12 s (bands at 1 k-point) to 3.1 min (bands at 767 k-points) on 16 vCPUs (Intel Xeon), summing to 19 min.", "BoltzTraP2, band interpolation and Boltzmann transport (32 atoms, 7 bands, 586 irreducible k-points): 25 s on 4 vCPUs (Intel Xeon).", "BoltzTraP2, band interpolation and Boltzmann transport (32 atoms, 7 bands, 2,376 irreducible k-points): 1.9 min on 32 vCPUs (AMD EPYC).", "Together these used 6.3 vCPU-hours."]}}